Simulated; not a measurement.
{"formula": "SrAgZnAl2", "space_group": "Imm2", "property": "optical response and colour of a metal", "method": {"name": "r²SCAN", "program": "dft", "known_error": "In our tests on 21 metals, its reflectance near 633 nm missed the measured one by 4 percentage points in the median, but by 19 to 28 in copper, TiN and AuAl₂, and in an earlier test by 38 in VN."}, "notes": ["The spectrum is that of independent particles, without local fields or spin–orbit coupling. The free electrons' damping isn't calculated, but taken as 0.1 eV. The transitions between bands are smeared by 0.1 eV, and their lifetimes, which would smooth peaks and dips, are left out.", "A reflectance is a flat surface's at normal incidence, and the colour is that of its mirror reflection in daylight. They and ε are means over polarisations. The film is free-standing and has that mean ε, and the sunlight is AM1.5G. The sphere is far smaller than the wavelength, and a value for a range is a mean over photon energy. The dip is the lowest clear local minimum from 390 to 750 nm, and its place is only rough.", "r²SCAN puts the filled d bands of Ag too high, so any transitions from them begin too low, in a true metal by some tenths of an eV.", "The lowest plasmon is taken as the first energy at which ε₁ rises through zero with an ε₂ under 2, or under 5 if that zero is sharp. The strongest peak of energy loss can lie far higher. Over 8 eV ε₁ often grazes zero, so the plasmon can be many eV wide, and another zero could have counted. Its energy hasn't been tested against measurement."], "structure": {"cell": {"a": 4.443, "b": 4.424, "c": 10.959}, "sites": [["Sr", "2a", 0, 0, 0], ["Ag", "2b", 0, 0.5, 0.2506], ["Zn", "2a", 0, 0, 0.6145], ["Al", "2a", 0, 0, 0.3792], ["Al", "2b", 0, 0.5, 0.7443]], "relaxed_in": "r²SCAN", "starting_structure": "a calculated one from the Alexandria database"}, "values": {"unscreened_plasma_energy_of_free_electrons_eV": 5.64, "least_unscreened_plasma_energy_over_polarisations_eV": 5.35, "polarisation_of_plasmon_and_onset": "none, as they are those of the mean ε", "lowest_plasmon_eV": 11.72, "interband_onset_eV": null, "reflectance_percent": {"450 nm": 53, "550 nm": 57, "633 nm": 62, "650 nm": 62}, "permittivity_at_633_nm": {"ε1": -7.5, "ε2": 16}, "dip_in_reflectance": {"wavelength_nm": 500, "reflectance_percent": 48}, "interband_ε2": {"0.5 eV": 45, "0.75 eV": 31, "1 eV": 17, "1.25 eV": 20, "1.5 eV": 20, "2 eV": 15, "3 eV": 12, "5 eV": 4.3}, "plasmonic_quality_−ε1/ε2_at_633_nm": 0.48, "colour_CIELAB": {"L*": 80, "a*": 4, "b*": 5, "C*": 6}, "sunlight_absorbed_by_an_opaque_piece_percent": 36, "daylight_through_a_10_nm_film_percent": 32, "width_of_hyperbolic_range_eV": 0.0, "absorption_of_a_small_sphere_in_water_um2_per_um3": {"400 to 700 nm": 21, "700 to 1350 nm": 5.6}, "mean_interband_ε2_from_800_to_2500_nm": 26}, "ground_state": {"method": "r²SCAN", "program": "dft", "energy_above_hull_meV_per_atom": 60, "magnetic_order": "none"}, "notes_on_the_results": {"notes": ["The free electrons' plasma energy is 5.64 eV (5.4 along a, 5.6 along b and 5.9 along c). With the transitions between bands, the lowest plasmon lies at 11.72 eV, where the mean ε₁ rises through zero and ε₂, with the free electrons' part, is 0.64.", "Up to 8 eV, the mean ε₂ of the transitions between bands has a local peak of 48 at 0.6 eV. It is already over 1 at 0.3 eV, the lowest energy that is looked at, so no onset is given. A clear window, in which it stays under 1 just above the plasmon, is looked for only where the plasmon lies under 5 eV.", "Between 0.5 and 5 eV, a small sphere of it in water absorbs with its most prominent peak at 2.36 eV, where its cross-section for each volume is 26 μm² per μm³ and ε is −3.3 + 5.7i for the polarisation that absorbs most. By 5 eV that cross-section has risen further, to 125. The sphere's plasmon needs ε₁ near −3.5 and a small ε₂.", "From 1.26 eV to 1.68 eV, ε₁ is negative for one polarisation and positive for another, and that is the widest of several such stretches. But to count as hyperbolic it has to be larger in size than ε₂ in both, and no such range is 0.05 eV wide. Within that stretch it comes nearest at 1.52 eV, where ε is 3.5 + 23i along a, −14 + 27i along b and −14 + 14i along c."]}, "run_times": {"this_property": ["r²SCAN single point with independent-particle optics (5 atoms, 576 k-points, 62 bands, k·p interpolation between the k-points): 70 s on 4 vCPUs (AMD EPYC)."]}}